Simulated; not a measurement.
{"property": "core-level binding energies and their shifts (XPS)", "surface": "bare C54-TiSi₂(001)", "species": "aniline (aniline), adsorbed whole. Its N is bonded to 1 Ti of the surface. Within the slab 2 Si–Si and 2 Si–Ti bonds opened and 1 Si–Ti and 1 Si–Si bonds formed.", "structure_from": "r²SCAN+rVV10 in our DFT code relaxed it, after a search with a learned potential. It's the lowest structure found in which the adsorbate stays whole, and its reactions, which may lead lower, weren't searched for. In that functional it lies at -1.75 eV from the clean slab and the free adsorbate.", "series": ["Core levels after adsorption of ammonia and the primary amines, RNH2, on bare C54-TiSi₂(001), changing the group R", "Core levels after adsorption of substituted benzenes on bare C54-TiSi₂(001), changing the substituent", "Core levels after adsorption of aniline on bare silicides and aluminides, changing the compound"], "slab": "The slab was cut from the bulk crystal, with 4 atomic layers. The lowest 2 are held at the bulk's places. Here its cell has 32 Ti, 64 Si, N, 6 C and 7 H in all, on 1.57 nm², which makes 0.64 of the added species per nm². This four-layer slab takes a slight (2×1) distortion, which is calculated and not a measured one. The clean face is metastable, as a rearranged form of a slab of 96 atoms lies about 1.1 eV lower in r²SCAN+rVV10.", "definition": "A binding energy is the energy that takes one electron out of that atom's core shell, with the other electrons relaxed and the nuclei held, as in the main line of an X-ray photoelectron spectrum (XPS). It counts from the Fermi level. For a shift from a gas, the clean face's work function is added. A shift is this line less the other, so that a positive one is a higher binding energy. Its initial-state part is the change in the depth of the shell's Kohn–Sham level without a hole, and its final-state part is the rest, which is negative where the hole is better screened. Satellites, multiplets and vibrations are left out.", "method": "Plane-wave PAW DFT in VASP 6.6.1, in r²SCAN, RPBE and PBEsol, all on that one structure, with a cutoff of 450 eV, real-space projectors, Gaussian smearing of 0.15 eV, a Γ-centred 3×3 mesh, and the Coulomb kernel cut off across the vacuum. The PAW files are Ti_sv, Si_GW, N_GW, C and H. Each energy is the difference of two self-consistent total energies, with and without the hole (ΔSCF). The hole is spherical and has no spin, and the rest of the core is frozen. The runs have no spin. The electron goes to the Fermi level. Our own classical correction, for a charge and its mirror image with the calculated dipole, takes out the repulsion of the hole's periodic images. Charges are Bader's, from critic2, and count the hole's own. They're only a rough guide to a shift, since a hole makes its atom's basin swell, and the border between two atoms of one element moves easily. So a species' gain of Bader electrons overstates what the hole draws from the slab, most of all where its atom is bonded to the surface. A bond here is a distance within about 0.4 Å of the sum of two covalent radii.", "scale": "The calculation gives only differences, so each functional is made to match one measured line of each element, which no shift depends on: N 1s at 405.52 eV in NH3 gas (as given by Jana and Herbert, 2023); C 1s at 290.84 eV in CH4 gas (as given by Wang and Chong, 2025); Ti 2p3/2 at 453.8 eV from the Fermi level in titanium (as given by the X-Ray Data Booklet); Si 2p3/2 at 107.1 eV in SiH4 gas (our estimate from the 107.3 eV that Ozaki et al., 2016 give for Si 2p, which we take for the doublet's centre).", "known_errors": "Our lab check was on faces of metals, clean and with atoms or small molecules. r²SCAN missed 19 measured shifts of the substrate's own top atoms by 0.07 eV on average, or 20% of their mean size (RPBE by 0.06 eV and PBEsol by 0.06 eV), and by 0.1 at most, and had the right sign in 15 of the 15 of 0.2 eV or more. It missed 34 binding energies by 0.20 eV on average, or 0.05% (RPBE by 0.26 eV and PBEsol by 0.27 eV), and by 0.7 at most. In a change of those from one species or surface to another it missed by 0.29 eV, or 23% of the changes' mean size. That met our own marks. It had no case like this one, with such a species on this sort of substrate, so these values' errors may be larger. The scale of Ti is set in a metallic crystal, and carries over to other materials less well. On such scales r²SCAN's binding energies of gases were off from measurements by -0.1 to +0.1 eV for Sn, -1.2 to -0.3 eV for Ti, -1.1 to -0.3 eV for Cr, +0.3 to +0.4 eV for Fe and +0.2 to +0.9 eV for Co (at most 0.3%), and no other element was tested. A distance between such a line and another element's has that error too, and shifts between like compounds should be surer. On the molecules by which we chose the PAW files, r²SCAN's shifts differed on average from those of all-electron PySCF, whose whole core relaxes, by 0.04 eV for N (1%; 8 molecules; 0.02 eV in the final-state part alone), 0.05 eV for C (1%; 10 molecules; 0.03 eV in the final-state part alone), 0.09 eV for Ti (3%; 3 molecules; 0.10 eV in the final-state part alone) and 0.18 eV for Si (7%; 6 molecules; 0.11 eV in the final-state part alone). In tests on Al, Cu or Ru, a line moved by 0.02 eV on average and 0.07 at most with the holes twice as far apart, at the same coverage (6 holes, in PBEsol); by 0.01 eV on average and 0.02 at most with a finer k-mesh (6 holes, in PBEsol); by 0.04 eV on average and 0.14 at most with a cutoff of 600 eV and exact projectors (6 holes, in r²SCAN). At the top of a tall species the holes' distance moved one by 0.11 eV. No thicker slab of a metal was tested. No shift of a surface species from a free molecule was checked against measurements, and such a one also has the error of the face's vacuum level. The lines are for this coverage, and include the field of the species in the other cells. In three PBEsol tests outside metals, a quarter of the coverage moved a line by 0.14 to 0.37 eV, or 14 to 27% of the species' change to the vacuum level. A line also depends on its structure: bonds 0.02 Å shorter moved one molecule's Hf 4f by 0.22 eV.", "substrate": {"about": "Its own lines are of a hole in a supercell of 108 atoms of the bulk crystal, at the slab's calculated lattice. The scales' crystals have lattices of their own, so even a pure metal's line can differ a little from the one that sets its scale.", "binding_energy_eV": {"Ti 2p3/2": {"r²SCAN": 453.35, "RPBE": 453.39, "PBEsol": 453.36}, "Si 2p3/2": {"r²SCAN": 98.97, "RPBE": 99.08, "PBEsol": 99.16}}, "clean_face's_work_function_eV": {"r²SCAN": 3.76, "RPBE": 3.66, "PBEsol": 3.84}, "work_function_with_the_species_in_r²SCAN_eV": 3.3}, "lines": [{"line": "N 1s", "atom": "N1", "which_is": "N in aniline, bonded to 2 H and C, and to Ti of the surface", "atoms_like_it_with_itself": 1, "bond_lengths_ang": {"H": [1.02, 1.02], "C": [1.43], "surface Ti": [2.3]}, "height_over_the_clean_face's_outermost_heavy_atom_ang": 2.3, "binding_energy_eV": {"r²SCAN": 400.97, "RPBE": 400.85, "PBEsol": 400.86}, "shifts": [{"from": "free aniline's N bonded to 2 H and C", "eV": {"r²SCAN": -0.56, "RPBE": -0.69, "PBEsol": -0.61}, "initial-state_part_in_r²SCAN_eV": 1.77, "final-state_part_in_r²SCAN_eV": -2.33}], "in_r²SCAN": {"bader_charge_without_and_with_the_hole_e": [-1.3, -1.3], "species'_gain_of_bader_electrons_with_the_hole": 0.46, "correction_for_the_hole's_images_already_included_eV": -0.01}}, {"line": "C 1s", "atom": "C2", "which_is": "C in aniline, bonded to 2 C and N", "atoms_like_it_with_itself": 1, "bond_lengths_ang": {"C": [1.39, 1.4], "N": [1.43]}, "height_over_the_clean_face's_outermost_heavy_atom_ang": 2.7, "binding_energy_eV": {"r²SCAN": 285.99, "RPBE": 285.85, "PBEsol": 285.96}, "shifts": [{"from": "free aniline's C bonded to N and 2 C", "eV": {"r²SCAN": -1.58, "RPBE": -1.68, "PBEsol": -1.59}, "initial-state_part_in_r²SCAN_eV": 1.2, "final-state_part_in_r²SCAN_eV": -2.78}], "in_r²SCAN": {"bader_charge_without_and_with_the_hole_e": [0.23, -0.91], "species'_gain_of_bader_electrons_with_the_hole": 0.83, "correction_for_the_hole's_images_already_included_eV": 0.0}}, {"line": "C 1s", "atom": "C3", "which_is": "C in aniline, bonded to H and 2 C", "atoms_like_it_with_itself": 5, "bond_lengths_ang": {"H": [1.08], "C": [1.39, 1.4]}, "height_over_the_clean_face's_outermost_heavy_atom_ang": 2.5, "binding_energy_eV": {"r²SCAN": 284.77, "RPBE": 284.67, "PBEsol": 284.75}, "shifts": [{"from": "free aniline's C bonded to H and 2 C (the one at 289.86 eV in r²SCAN, 1.39 and 1.40 Å from its heavy neighbours)", "eV": {"r²SCAN": -1.34, "RPBE": -1.45, "PBEsol": -1.36}, "initial-state_part_in_r²SCAN_eV": 1.26, "final-state_part_in_r²SCAN_eV": -2.6}], "in_r²SCAN": {"bader_charge_without_and_with_the_hole_e": [-0.02, -1.29], "species'_gain_of_bader_electrons_with_the_hole": 0.79, "range_of_the_like_atoms'_initial-state_shifts_from_this_one_eV": [-0.03, 0.08], "correction_for_the_hole's_images_already_included_eV": 0.0}}, {"line": "Ti 2p3/2", "atom": "Ti4", "which_is": "surface Ti bonded to 7 Si, and to N of the species", "atoms_like_it_with_itself": 1, "bond_lengths_ang": {"Si": "2.54 to 2.90", "species N": [2.3]}, "height_over_the_clean_face's_outermost_heavy_atom_ang": 0.0, "binding_energy_eV": {"r²SCAN": 453.92, "RPBE": 453.91, "PBEsol": 453.88}, "shifts": [{"from": "the substrate's own line", "eV": {"r²SCAN": 0.57, "RPBE": 0.52, "PBEsol": 0.52}, "initial-state_part_in_r²SCAN_eV": 0.89, "final-state_part_in_r²SCAN_eV": -0.32}], "in_r²SCAN": {"bader_charge_without_and_with_the_hole_e": [1.31, 0.91], "correction_for_the_hole's_images_already_included_eV": 0.0}}], "agreement_of_the_functionals": {"shifts_whose_sign_they_agree_on": 4, "shifts_whose_sign_they_disagree_on": 0, "their_mean_span": "0.10 eV, or 10% of the shifts' mean size"}, "clean_face's_top_atoms'_binding_energies_in_r²SCAN_eV": ["Ti bonded to 8 Si, 0.1 Å deep: 453.74", "Ti bonded to 10 Si, 2.2 Å deep: 453.35", "Ti bonded to 10 Si, 2.1 Å deep: 453.68"], "structure": {"about": "In Å, with z along the outward normal. The atoms with lines are numbered, and the rest of the species and the slab's nearest atoms follow.", "cell_ang": [[12.547, 0.0, 0.0], [-1.763, 12.492, 0.0], [0.0, 0.0, 21.0]], "atoms": ["N1 0.00 0.00 0.00", "C2 1.16 0.74 0.39", "C3 2.42 0.17 0.23", "Ti4 -0.50 0.00 -2.25", "C 3.57 0.95 0.44", "C 3.45 2.29 0.83", "C 2.18 2.83 1.03", "C 1.04 2.06 0.81", "H -0.84 0.32 0.48", "H 0.10 -1.00 0.17", "H 2.52 -0.86 -0.08", "H 4.54 0.49 0.35", "H 4.33 2.89 0.99", "H 2.07 3.86 1.34", "H 0.06 2.50 0.93", "Si 1.47 -1.53 -2.73", "Si -0.85 1.24 -4.48", "Si -1.13 2.51 -2.38", "Si -0.04 -1.31 -4.52", "Si -2.25 -2.05 -2.23", "Si -3.22 0.29 -2.31", "Ti 4.16 1.56 -2.24", "Si 1.43 2.16 -2.46", "Si 0.75 -3.49 -1.58", "Si 4.72 -1.01 -2.38", "Ti -2.63 -0.86 -4.50", "Ti 1.88 0.67 -4.43", "Ti 3.33 -3.30 -2.33", "Si 6.81 0.95 -2.35"]}, "run_times": ["the ground state of a slab in VASP, in PBEsol and then RPBE and then r²SCAN (110 atoms): 2,010 s on 16 vCPUs (AMD EPYC).", "a core hole of a slab in VASP, in PBEsol and then RPBE and then r²SCAN, 4 runs (110 atoms): 2,763 to 4,177 s each on 16 vCPUs (AMD EPYC, Intel Xeon)."]}